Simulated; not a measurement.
{"formula": "HfTa3C4", "space_group": "Pm-3m", "property": "vacancy", "of": {"defect": "C vacancy", "site": ["C", "1b", 0.5, 0.5, 0.5], "charge": 0}, "method": {"name": "r²SCAN supercell, relaxed in a fixed cell", "program": "dft", "known_error": "In 25 pure metals the vacancy's energy was 0.3 eV from the measured one on average and up to 1.1 eV off; no alloy or metallic compound was checked, and of magnetic compounds only two oxides, whose O vacancies were 0.3 and 0.9 eV too high."}, "notes": ["It is in a supercell of 72 atoms that repeats every 10.1 Å.", "In the compound the chemical potential of C is at most its element's, and wherever it is lower, the vacancy costs less by as much.", "An element's sites are numbered in the order in which the structure lists them.", "The values leave out spin–orbit coupling."], "structure": {"cell": {"a": 4.5}, "sites": [["Hf", "1a", 0, 0, 0], ["Ta", "3c", 0, 0.5, 0.5], ["C", "1b", 0.5, 0.5, 0.5], ["C", "3d", 0.5, 0, 0]], "relaxed_in": "r²SCAN", "starting_structure": "a calculated one from the Alexandria database"}, "values": {"formation_energy_with_its_atom_put_in_its_element_eV": 0.58, "the_same_with_no_atom_moved_eV": 0.9, "element_as": "graphite (space group P6_3/mmc)", "change_of_net_moment_muB": 0.0}, "ground_state": {"method": "r²SCAN", "program": "dft", "energy_above_hull_meV_per_atom": 11, "magnetic_order": "none"}, "notes_on_the_results": {"notes": ["Of the sites that DFT relaxed, the cheapest is C1.", "Relaxing moves the nearest atoms: 6 Ta by 0.09 Å outwards.", "A learned potential (PET-OMat) gave DFT its first guesses, and found no other low minimum by pushing the atoms around this vacancy. Also relaxed: C2, 0.36 eV higher (its largest move is Ta's 0.10 Å). That comparison is only on the relaxation's coarser k-points."]}, "run_times": {"this_property": ["The learned potential PET-OMat, relaxations of a supercell with a vacancy (71 atoms, 2 defect positions): 22 s on 16 vCPUs (AMD EPYC).", "r²SCAN relaxation in a fixed cell, 3 runs (3×3×3 k-mesh): from 19 s (72 atoms, 4 steps) to 51 s (71 atoms, 5 steps) on 16 vCPUs (AMD EPYC), summing to 98 s.", "r²SCAN single point, 5 runs (71 atoms): from 35 s (3×3×3 k-mesh, spin-polarised) to 75 s (162 k-points) on 16 vCPUs (AMD EPYC), summing to 4.9 min.", "r²SCAN single point, 3 runs: from 7 s (8 atoms, 1,458 k-points) to 50 s (71 atoms, 3×3×3 k-mesh) on 4 vCPUs (Intel Xeon), summing to 92 s.", "r²SCAN single point (71 atoms, 3×3×3 k-mesh): 26 s on 16 vCPUs (AMD EPYC).", "Together these used 2.0 vCPU-hours.", "Its runs, timed or not, include those on the perfect crystal, but not any shared ones behind its element's energy."]}}